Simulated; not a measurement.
{"series": "Single impacts of Ar at 25 eV on GaN(0001), with three Cl for every four top Ga atoms, along the normal", "what_changes": "the aim", "about": "These values are gathered from the members' own records, and the series may have further members that aren't given here. A pair of members is compared in the methods that have both. The methods disagree on it if two put it in opposite orders, each by more than any stated margin, and it's otherwise too close to tell if one is within that margin. Signs are counted likewise. A percentage is null where the mean size is within the margin. Agreement between methods doesn't show that they're right.", "quantities": [{"quantity": "the share of its energy that the projectile takes away, in %", "methods_and_checks": ["Each value is from one trajectory of a neutral atom into a slab at rest, by Born–Oppenheimer dynamics in VASP in the functional that is named. It hasn't been checked against measurements. The periodic cells are small, which can change what leaves and the damage. Such cells were tested against much larger ones with Ar, on a learned potential. Where either cell lost an atom off its top, both lost as many in about 70%. The counts of broken bonds differed by 28% of their mean. Bonds are judged by distance."], "members": [{"member": "a point 0.1 Å from the highest Ga atom", "note": "It's left out, since recoils collided across the periodic cell's side. Its own record lists a doubt."}, {"member": "a point 0.1 Å from the highest atom, which is Cl", "note": "In r²SCAN: The Ar is reflected, and keeps 2.32 eV (9.3% of its energy). Nothing else leaves within 500 fs. Its own record lists a doubt.", "r²SCAN": 9.3}, {"member": "a point 0.1 Å from the middle of the widest gap between the top atoms", "note": "In r²SCAN: The Ar is reflected, and keeps 2.54 eV (10.1% of its energy). Nothing else leaves within 312 fs. No bond is left broken or new.", "r²SCAN": 10.1}, {"member": "point 1 of an evenly scattered sequence", "note": "In r²SCAN: The Ar is reflected, and keeps 3.51 eV (14.0% of its energy). Nothing else leaves within 458 fs. Its own record lists a doubt.", "r²SCAN": 14.0}, {"member": "point 2 of an evenly scattered sequence", "note": "It's left out, since recoils collided across the periodic cell's side. Its own record lists a doubt."}]}, {"quantity": "the projectile's greatest depth beneath the host's highest atom, in Å", "methods_and_checks": ["Each value is from one trajectory of a neutral atom into a slab at rest, by Born–Oppenheimer dynamics in VASP in the functional that is named. It hasn't been checked against measurements."], "members": [{"member": "a point 0.1 Å from the highest Ga atom", "note": "Its own record lists a doubt.", "r²SCAN": -1.34}, {"member": "a point 0.1 Å from the highest atom, which is Cl", "note": "Its own record lists a doubt.", "r²SCAN": -3.25}, {"member": "a point 0.1 Å from the middle of the widest gap between the top atoms", "r²SCAN": -0.71}, {"member": "point 1 of an evenly scattered sequence", "note": "Its own record lists a doubt.", "r²SCAN": -1.02}, {"member": "point 2 of an evenly scattered sequence", "note": "Its own record lists a doubt.", "r²SCAN": -1.38}]}, {"quantity": "the greatest kinetic energy of any of the slab's atoms, in eV", "methods_and_checks": ["Each value is from one trajectory of a neutral atom into a slab at rest, by Born–Oppenheimer dynamics in VASP in the functional that is named. It hasn't been checked against measurements."], "members": [{"member": "a point 0.1 Å from the highest Ga atom", "note": "Its own record lists a doubt.", "r²SCAN": 6.7}, {"member": "a point 0.1 Å from the highest atom, which is Cl", "note": "Its own record lists a doubt.", "r²SCAN": 14.9}, {"member": "a point 0.1 Å from the middle of the widest gap between the top atoms", "r²SCAN": 5.81}, {"member": "point 1 of an evenly scattered sequence", "note": "Its own record lists a doubt.", "r²SCAN": 6.17}, {"member": "point 2 of an evenly scattered sequence", "note": "Its own record lists a doubt.", "r²SCAN": 6.19}]}, {"quantity": "the potential energy at the step with the greatest force on the projectile, in eV", "methods_and_checks": ["Single points in VASP on structures from one r²SCAN trajectory for each member, counted from the slab at rest and the projectile far away. All the methods share those structures, and what an impact leaves is partly chance, so their agreement doesn't make a jump between members a trend. No such energy has been checked against a measurement."], "members": [{"member": "a point 0.1 Å from the highest Ga atom", "note": "Its own record lists a doubt.", "r²SCAN": 10.87, "r²SCAN+rVV10": 10.62, "PBEsol": 10.12, "RPBE": 12.02}, {"member": "a point 0.1 Å from the highest atom, which is Cl", "note": "Its own record lists a doubt.", "r²SCAN": 13.47, "r²SCAN+rVV10": 13.34, "PBEsol": 12.57, "RPBE": 13.51}, {"member": "a point 0.1 Å from the middle of the widest gap between the top atoms", "r²SCAN": 12.57, "r²SCAN+rVV10": 12.3, "PBEsol": 11.69, "RPBE": 13.52}, {"member": "point 1 of an evenly scattered sequence", "note": "Its own record lists a doubt.", "r²SCAN": 11.16, "r²SCAN+rVV10": 10.9, "PBEsol": 10.22, "RPBE": 12.22}, {"member": "point 2 of an evenly scattered sequence", "note": "Its own record lists a doubt.", "r²SCAN": 10.88, "r²SCAN+rVV10": 10.64, "PBEsol": 10.12, "RPBE": 12.03}], "agreement": {"margin": 0.2, "all methods": {"on_each_member's_sign": {"agree": 5, "disagree": 0}, "on_each_pair's_order": {"agree": 6, "disagree": 0, "too_close_to_tell": 4}}, "r²SCAN+rVV10 against r²SCAN": {"on_each_member's_sign": {"agree": 5, "disagree": 0}, "on_each_pair's_order": {"agree": 9, "disagree": 0, "too_close_to_tell": 1}, "mean_difference": -0.23, "mean_absolute_difference_as_percent_of_the_mean_size": 2.0, "mean_absolute_difference_in_changes_between_members_as_percent_of_their_mean_size": 4.4}, "PBEsol against r²SCAN": {"on_each_member's_sign": {"agree": 5, "disagree": 0}, "on_each_pair's_order": {"agree": 7, "disagree": 0, "too_close_to_tell": 3}, "mean_difference": -0.846, "mean_absolute_difference_as_percent_of_the_mean_size": 7.2, "mean_absolute_difference_in_changes_between_members_as_percent_of_their_mean_size": 7.5}, "RPBE against r²SCAN": {"on_each_member's_sign": {"agree": 5, "disagree": 0}, "on_each_pair's_order": {"agree": 6, "disagree": 0, "too_close_to_tell": 4}, "mean_difference": 0.87, "mean_absolute_difference_as_percent_of_the_mean_size": 7.4, "mean_absolute_difference_in_changes_between_members_as_percent_of_their_mean_size": 35.1}}}]}